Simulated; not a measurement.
{"formula": "Ba2Cu2AlF11", "space_group": "P3_2", "property": "band gap", "method": {"name": "HSE06, without phonons or spin–orbit coupling", "program": "dft", "known_error": "In our tests on 44 magnetic insulators of 3d metals, HSE06 missed the measured gap, mostly an edge of absorption, by 0.7 eV on average, and was usually too wide."}, "notes": ["Excitations within a partly filled d shell can absorb light far below this gap.", "The remaining notes are on the crystal's structure and ground state.", "r²SCAN can choose the wrong magnetic order, or give one to a crystal that really has none."], "structure": {"cell": {"a": 7.307, "c": 14.062}, "sites": [["Ba", "3a", 0.0103, 0.1703, 0], ["Ba", "3a", 0.5244, 0.205, 0.8014], ["Cu", "3a", 0.103, 0.4598, 0.7465], ["Cu", "3a", 0.329, 0.3146, 0.5781], ["Al", "3a", 0.162, 0.5042, 0.2643], ["F", "3a", 0.0031, 0.248, 0.3183], ["F", "3a", 0.0382, 0.3998, 0.1533], ["F", "3a", 0.0448, 0.1754, 0.5401], ["F", "3a", 0.0726, 0.7411, 0.0428], ["F", "3a", 0.0779, 0.6247, 0.582], ["F", "3a", 0.2247, 0.5447, 0.8931], ["F", "3a", 0.262, 0.5965, 0.3854], ["F", "3a", 0.3014, 0.1128, 0.1165], ["F", "3a", 0.4233, 0.3487, 0.4456], ["F", "3a", 0.431, 0.3875, 0.9586], ["F", "3a", 0.5775, 0.188, 0.2863]], "relaxed_in": "r²SCAN", "starting_structure": "a calculated one from the Materials Project"}, "values": {"band_gap_eV": 5.19, "gap_type": "direct", "valence_top_at": "M", "conduction_bottom_at": "M", "least_direct_gap_eV": 5.19, "sizes_of_the_largest_moments_within_atomic_spheres_μB": {"Cu": 0.81}}, "ground_state": {"method": "r²SCAN", "program": "dft", "energy_above_hull_meV_per_atom": 0, "band_gap_eV": 1.82, "magnetic_order": "ferrimagnetic"}, "notes_on_the_results": {"notes": ["Both edges belong to the spin of the positive moments.", "The conduction bands are as low at L, to within 0.01 eV.", "The remaining notes are on the crystal's structure and ground state.", "Its opposed Cu moments are equal, as in an antiferromagnet, and it counts as ferrimagnetic only because no symmetry relates their sites."]}, "run_times": {"this_property": ["HSE06 single point with band energies (48 atoms, 12 k-points, bands at 7 k-points, spin-polarised): 4.1 min on 32 vCPUs (AMD EPYC)."]}}